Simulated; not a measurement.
{"formula": "HfW2O8", "space_group": "P2_13", "property": "point defect", "of": {"defect": "V on Hf's site"}, "method": {"name": "DD-RSH-CAM supercell at one k-point, with the atoms held where r²SCAN left them after a search in PBEsol, and corrected for its size", "program": "VASP 6.6.1, with our DFT code for the band gap and the permittivities, and pydefect 0.10.1 for the correction", "known_error": "Only four levels of V to Ni in semiconductors were checked, which were 0.5 eV from measured ones on average and up to 1.2."}, "notes": ["VASP then ran DD-RSH-CAM on six of the defect's structures and on the perfect cell, with the atoms held. Those are the states that were stable in r²SCAN or might become so, with any other spin that lay lowest in PBEsol but that neither of the two could hold, and the hybrid hasn't tested any other charge. The valence-band top is the perfect cell's highest level, moved by r²SCAN's step from its k-point to the true top, and the gap of 7.5 eV is DD-RSH-CAM's by our DFT code. These values leave out spin–orbit coupling, which narrows the ground state's gap by 0.07 eV. DD-RSH-CAM's share of exact exchange falls from 100% at short range to 30% at long range, which is the inverse of the crystal's electronic permittivity, and is half way between at 0.4 Å. Where a band edge is made of d levels whose shell isn't full, DD-RSH-CAM's gap can be far too wide: by 1 to 3 eV in the monoxides from MnO to NiO (Liu et al., 2020, J. Phys.: Condens. Matter 32, 015502). In our tests it is 0.7 eV too wide in TiO₂, whose shell is empty, and in LiCoO₂, whose cobalt has no moment, it is 6.5 eV where HSE06 gives 4.2.", "The remaining notes are on the crystal's structure and ground state.", "In a wide-gap oxide of Ti, V, Nb, Ta, Mo or W, the gap in r²SCAN is typically 0 to 15% below the measured edge of absorption, by our tests."], "caution": "Some of these results are doubtful; see the notes after them.", "structure": {"cell": {"a": 9.171}, "sites": [["Hf", "4a", 0.2515, 0.2515, 0.2515], ["W", "4a", 0.5913, 0.5913, 0.5913], ["W", "4a", 0.8509, 0.8509, 0.8509], ["O", "4a", 0.4834, 0.4834, 0.4834], ["O", "4a", 0.7418, 0.7418, 0.7418], ["O", "12b", 0.038, 0.8069, 0.8178], ["O", "12b", 0.0446, 0.3028, 0.188]], "relaxed_in": "r²SCAN", "starting_structure": "a calculated one from the Materials Project"}, "values": {"stable_charges": null, "transition_levels": null}, "ground_state": {"method": "r²SCAN", "program": "our DFT code", "energy_above_hull_meV_per_atom": 40, "magnetic_order": "none"}, "notes_on_the_results": {"notes": ["Charges from +1 to −3 were calculated, in a supercell of 88 atoms whose images lie 13.0 Å apart. There, at one mean-value k-point, away from Γ, VASP relaxed 25 defect structures with PBEsol, and then, with r²SCAN, the best at each charge that the defect held. A relaxation stops, often at its first step in the second functional, once it is predicted to gain under 4 meV more in the first or 8 meV in the second, and that gain is counted. One that runs out of steps may have up to 50 meV left. The size correction (after Kumagai and Oba) uses a static permittivity of 10.3.", "Its levels in DD-RSH-CAM aren't settled, since not every run finished soundly.", "Counting from the valence-band top, the study from r²SCAN's energies, in HSE06's gap of 5.4 eV, has (+1/0) at 2.32 eV; (0/−1) at 3.15 eV; (−1/−2) at 4.55 eV. That puts (+1/0) 3.12 eV, (0/−1) 2.28 eV and (−1/−2) 0.89 eV below HSE06's conduction-band bottom.", "These further numbers aren't settled. By DD-RSH-CAM's own states, at +1, 0, −2 and −3, (+1/0) lies 1.31 eV above the valence-band top, and (0/−2) lies 2.76 eV below the conduction-band bottom."]}, "run_times": {"this_property": ["Our DFT code, r²SCAN DFPT permittivity and Born charges with their ground state (44 atoms, 3×3×3 k-mesh, further k-points of its own for the field's response): 40 s on 16 vCPUs (AMD EPYC).", "Our DFT code, RPA@r²SCAN dielectric matrix at one q-point with its ground state (44 atoms, 1 k-point, 3,218 empty bands, 100 eV screening cutoff): 3.6 min on 16 vCPUs (Intel Xeon).", "Our DFT code, DD-RSH-CAM single point (44 atoms, 2×2×2 k-mesh): 5.4 min on 16 vCPUs (Intel Xeon).", "Our DFT code, DD-RSH-CAM's screened stand-in single point with band energies (44 atoms, 2×2×2 k-mesh, bands at 1 k-point): 3.1 min on 16 vCPUs (AMD EPYC).", "Our DFT code, HSE06 single point with band energies (44 atoms, 2×2×2 k-mesh, bands at 1 k-point): 3.5 min on 16 vCPUs (AMD EPYC).", "Our DFT code, r²SCAN single point with band energies (44 atoms, 32 k-points, bands at 4 k-points): 16 s on 16 vCPUs (AMD EPYC).", "Our DFT code, r²SCAN DFPT Γ-point phonons, permittivity and Born charges with their ground state (44 atoms, 3×3×3 k-mesh, further k-points of its own for the field's response): 4.9 min on 16 vCPUs (AMD EPYC).", "pydefect, finite-size charge corrections, 31 runs: 2 to 4 s each on 4 vCPUs, summing to 77 s.", "Its runs, timed or not, include those on the perfect crystal, and the semilocal search for the defect's structures."]}}